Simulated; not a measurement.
{"formula": "Ca3Al2O6", "space_group": "I4/mmm", "property": "point defect", "of": {"defect": "Al vacancy"}, "method": {"name": "HSE06 supercell at one k-point, with the atoms held where r²SCAN left them after a search in PBEsol, and corrected for its size", "program": "VASP 6.6.1, with our DFT code for the band gap and the permittivities, and pydefect 0.10.1 for the correction", "known_error": "This sort of defect wasn't checked systematically, but donors' levels deeper than 0.1 eV were 0.3 eV from measured ones on average, and anion vacancies' 0.5 eV; it binds localised holes less deeply than our study in r²SCAN, by up to 2 eV in the widest gaps."}, "notes": ["Charges from +1 to −3 were calculated, in a supercell of 99 atoms whose images lie 11.0 Å apart. There, at one mean-value k-point, away from Γ, VASP relaxed 25 defect structures with PBEsol, and then, with r²SCAN, the best at each charge that the defect held. A relaxation stops, often at its first step in the second functional, once it is predicted to gain under 4 meV more in the first or 8 meV in the second, and that gain is counted. One that runs out of steps may have up to 50 meV left. The size correction (after Kumagai and Oba) uses a static permittivity of 12.1 to 17.3 by axis.", "Only the nearest neighbours are listed, so longer bonds may be left out.", "The remaining notes are on the crystal's structure and ground state.", "The gap in r²SCAN is typically 20 to 30% too narrow, by our tests."], "caution": "Some of these results are doubtful; see the notes after them.", "structure": {"cell": {"a": 3.655, "c": 18.892}, "sites": [["Ca", "2a", 0, 0, 0], ["Ca", "4e", 0, 0, 0.1829], ["Al", "4e", 0, 0, 0.3975], ["O", "4e", 0, 0, 0.3031], ["O", "8g", 0, 0.5, 0.0832]], "relaxed_in": "r²SCAN", "starting_structure": "a calculated one from the Open Quantum Materials Database"}, "values": {"host_band_gap_eV": 4.21, "stable_charges": null, "transition_levels": [{"charges": "0/-1", "above_valence_band_eV": null, "below_conduction_band_eV": null}, {"charges": "-1/-3", "above_valence_band_eV": null, "below_conduction_band_eV": null}]}, "ground_state": {"method": "r²SCAN", "program": "our DFT code", "energy_above_hull_meV_per_atom": 42, "magnetic_order": "none"}, "notes_on_the_results": {"notes": ["VASP then ran HSE06 on four of the defect's structures and on the perfect cell, with the atoms held. Those are the states that were stable in r²SCAN or might become so, and the hybrid hasn't tested any other charge. The valence-band top is the perfect cell's highest level, moved by r²SCAN's step from its k-point to the true top, and the gap of 4.2 eV is HSE06's by our DFT code.", "The study in r²SCAN has these doubts. The closed shell at a charge of −1 came out unstable beside a stable open one, from whose structure it wasn't started. So a lower form or spin of it may have been missed, and its energy and levels aren't settled. Whether the perfect crystal traps a hole as deeply isn't known. The hybrid ran only on its structures, so a level beside a charge of −1 isn't settled here either.", "As the Fermi level rises through the gap, the defect's charge seems to go from 0 to −1, then −3. (0/−1) isn't settled, and came out 0.31 eV above the valence-band top and 3.90 eV below the conduction-band bottom. (−1/−3) isn't settled, and came out 0.89 eV above the valence-band top and 3.32 eV below the conduction-band bottom. It takes more than one electron at once, but there the charge −2 lies 0.07 eV higher, so near that a negative U isn't shown. No positive state was found to be stable in the gap.", "Counting from the valence-band top, the study from r²SCAN's energies, in the same gap, has (0/−2) unsettled at 0.33 eV; (−2/−3) at 1.38 eV. That study's energy at a charge of −2 isn't plain r²SCAN's, whose self-interaction tends to spread a carrier. The trapped hole's energy is taken from its orbital, as calculated in the same structure without that carrier. Not all of that study's levels are settled.", "At a charge of −3, its 5 nearest O (at first 1.78 to 1.86 Å away) move about 0.2 Å outwards. At a charge of −1, one O atom nearby moves 2.5 Å, into the empty site, and then has 1 O at 1.45 Å. At a charge of 0, with one unpaired electron and 80% of the atoms' spin on two O, its 5 nearest O (at first 1.78 to 1.86 Å away) move by up to 0.2 Å outwards and 0.5 Å inwards, and two O have formed a bond of 1.38 Å.", "At a charge of 0, HSE06 leaves a force of 1.6 eV/Å, net of any in the perfect cell, on an atom, so that state might gain up to some tenths of an eV by relaxing. With self-interaction taken out, the study in r²SCAN traps a hole 1.38 eV from the valence-band top, at a charge of −2. Methods can differ by half an eV or more on such a carrier, even on one structure.", "At a charge of −1 or above, the vacancy's holes can bond the anions around it in many ways. So further starting structures brought those anions together, or moved one towards the empty site. The most promising new structures, if any, were also relaxed in r²SCAN, and count where it finds them clearly lower. A still lower one isn't ruled out. At a charge of +1, r²SCAN's own state would be stable. It is left out, since this method can't put a further hole's energy on the same footing as the trapped first one's, so the defect may well turn positive.", "HSE06 often makes so wide a gap too narrow, by a few tenths of an eV or, in the widest, by over 2 eV, so levels may lie further from one edge or both than is given, and one just inside the true gap may be missed."]}, "run_times": {"this_property": ["Our DFT code, r²SCAN single point (11 atoms, 100 k-points): 6 s on 4 vCPUs (Intel Xeon Platinum 8488C).", "Our DFT code, HSE06 single point with band energies (11 atoms, 49 k-points, bands at 1 k-point): 10 s on 16 vCPUs (AMD EPYC).", "Our DFT code, r²SCAN single point with band energies (11 atoms, 144 k-points, bands at 4 k-points): 5 s on 4 vCPUs (Intel Xeon 6975P-C).", "Our DFT code, r²SCAN DFPT Γ-point phonons, permittivity and Born charges with their ground state (11 atoms, 100 k-points, further k-points of its own for the field's response): 15 s on 16 vCPUs (AMD EPYC).", "pydefect, finite-size charge corrections, 37 runs: 2 to 5 s each on 4 vCPUs, summing to 93 s.", "Its runs, timed or not, include those on the perfect crystal, and the semilocal search for the defect's structures."]}}